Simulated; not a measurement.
{"formula": "Zr4GaAl", "space_group": "P4/mcc", "property": "Bader charges", "method": {"name": "r²SCAN, with Bader's analysis of the density", "program": "our DFT code", "known_error": "In our tests on over 100 crystals, our DFT code's and VASP's mean charges of an element differed by 0.01 e in the median, and by about 0.3 e at most, in perchlorates, where our DFT code's match a calculation with all the electrons."}, "notes": ["A Bader charge is not an oxidation state: in a salt it's usually smaller, and in an alloy it also counts how the atoms share the space.", "Our own script averages the atoms' charges, and gives any maximum of the density on a bond between two like atoms of a non-metal or metalloid to those atoms.", "Electrons between the atoms, as in an electride, count as an atom's unless the density has a maximum there."], "structure": {"cell": {"a": 6.758, "c": 5.436}, "sites": [["Zr", "8m", 0.1504, 0.345, 0], ["Ga", "2a", 0, 0, 0.25], ["Al", "2c", 0.5, 0.5, 0.25]], "relaxed_in": "r²SCAN", "starting_structure": "a calculated one from the Alexandria database"}, "values": {"mean_charges_e": {"Zr": 0.73, "Ga": -1.56, "Al": -1.37}, "mean_basin_volumes_Å3": {"Zr": 19.7, "Ga": 22.6, "Al": 22.8}}, "ground_state": {"method": "r²SCAN", "program": "our DFT code", "energy_above_hull_meV_per_atom": 23, "magnetic_order": "none"}, "run_times": {"this_property": ["Our DFT code, r²SCAN single point with Bader charges (12 atoms, 360 k-points): 47 s on 4 vCPUs (AMD EPYC)."]}}